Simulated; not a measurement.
{"formula": "CaSn(PO4)2", "space_group": "P-3", "property": "band gap", "method": {"name": "HSE06, without phonons or spin–orbit coupling, but for the values that name the coupling", "program": "dft", "known_error": "In our tests on crystals other than halides to which it gave 4 to 6 eV, HSE06 missed 14 measured band gaps by 0.4 eV on average, nearly always too narrow, and 28 edges of absorption by as much, either way."}, "notes": ["The change that spin–orbit coupling makes to the gap is from HSE06 made self-consistent with it."], "caution": "The crystal's structure or ground state is in some doubt; see the notes after the results.", "values": {"band_gap_eV": 5.76, "gap_type": "indirect", "valence_top_at": "A", "conduction_bottom_at": "Γ", "least_direct_gap_eV": 6.02, "least_direct_gap_at": "Γ", "band_gap_with_spin_orbit_eV": 5.75, "least_direct_gap_with_spin_orbit_eV": 6.0}, "structure": {"cell": {"a": 4.864, "c": 7.129}, "sites": [["Ca", "1a", 0, 0, 0], ["Sn", "1b", 0, 0, 0.5], ["P", "2d", "1/3", "2/3", 0.2448], ["O", "2d", "1/3", "2/3", 0.0342], ["O", "6g", 0.0607, 0.3452, 0.3171]], "relaxed_in": "r²SCAN", "starting_structure": "a calculated one from the Alexandria database"}, "ground_state": {"method": "r²SCAN", "program": "dft", "energy_above_hull_meV_per_atom": 64, "band_gap_eV": 4.63, "band_gap_with_spin_orbit_eV": 4.63, "magnetic_order": "none"}, "notes_on_the_results": {"notes": ["The remaining notes are on the crystal's structure and ground state.", "Another structure of this formula, one built by analogy with a form of SrSnP₂O₈, in space group C2/c, lies 63 meV per atom below the crystal."]}, "run_times": {"this_property": ["HSE06 single point with band energies (12 atoms, 36 k-points, bands at 3 k-points): 14 s on 16 vCPUs (Intel Xeon).", "HSE06 single point (12 atoms, 24 k-points): 9 s on 16 vCPUs (AMD EPYC).", "HSE06+SOC single point (12 atoms, 24 k-points): 37 s on 16 vCPUs (AMD EPYC).", "Together these used 16 vCPU-minutes."]}}